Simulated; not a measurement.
{"material": "amorphous Hf₅₉Ti₄₁ oxide", "nominal_atomic_percent": {"Hf": 19.67, "O": 66.67, "Ti": 13.67}, "how_its_cells_were_made": "The learned potential PET-MAD-S 1.6 cooled 6 melts of about 102 atoms (starting temperature 4100 to 4400 K) at 89 to 97 K/ps, with its pressure corrected to DFT's, to 45% of their starting temperature, and then to 300 K in a few ps. VASP, in r²SCAN+rVV10 without spin, then relaxed each glass's atoms and volume at 0 K. Springs kept the hot anions from pairing. So fast a quench leaves more disorder than a real glass has, and the composition may really crystallise or unmix.", "cell": "Number 1 of 6. One cell's values scatter about the glass's.", "atoms_in_the_cell": {"Hf": 20, "O": 68, "Ti": 14}, "structure": {"method": "A learned potential's quench, last relaxed in r²SCAN+rVV10 by our DFT code.", "cubic_cell_side_angstrom": 10.638, "positions_angstrom": {"Hf": [[5.88, 1.83, 0.8], [0.78, 5.61, 3.34], [5.38, 5.96, 0.63], [9.13, 1.03, 4.31], [5.97, 9.52, 7.77], [2.96, 3.9, 0.66], [0.94, 8.81, 3.3], [8.29, 6.92, 2.58], [2.76, 4.08, 6.53], [7.96, 6.59, 6.07], [10.37, 3.5, 5.95], [3.55, 1.37, 8.84], [3.28, 7.26, 9.21], [6.19, 9.25, 0.82], [7.92, 1.85, 7.85], [10.54, 6.57, 7.67], [5.18, 5.07, 3.6], [7.97, 7.05, 9.75], [5.3, 1.41, 4.66], [0.57, 9.8, 9.7]], "O": [[1.77, 8.12, 10.15], [3.57, 2.46, 5.29], [2.03, 7.13, 3.91], [10.21, 7.34, 3.3], [1.41, 9.74, 5.15], [7.94, 10.43, 7.75], [9.4, 8.08, 6.64], [1.57, 3.73, 2.25], [7.55, 5.23, 4.54], [0.35, 10.1, 7.73], [4.16, 6.5, 2.41], [3.65, 8.12, 5.56], [3.97, 5.06, 5.21], [4.67, 4.15, 1.74], [3.56, 5.92, 7.53], [7.33, 0.34, 0.83], [0.6, 1.84, 4.25], [8.64, 9.92, 5.12], [7.69, 7.78, 4.37], [6.1, 3.29, 4.13], [9.68, 2.36, 8.87], [0.44, 5.72, 9.55], [2.98, 0.25, 6.94], [6.32, 7.66, 6.9], [4.66, 7.79, 10.57], [2.14, 1.04, 1.9], [8.76, 3.06, 4.47], [2.15, 0.25, 9.68], [1.68, 3.05, 9.97], [5.34, 0.56, 8.59], [5.38, 6.92, 4.46], [1.38, 2.36, 6.57], [9.94, 8.02, 9.31], [5.9, 10.11, 5.64], [4.06, 8.69, 8.0], [6.44, 2.11, 6.39], [5.37, 9.21, 2.91], [1.63, 7.69, 7.51], [6.83, 5.37, 2.29], [4.69, 10.62, 0.7], [6.23, 5.22, 6.59], [0.71, 4.51, 7.53], [3.65, 3.07, 7.9], [9.19, 6.69, 0.73], [7.18, 0.71, 3.75], [8.05, 9.07, 2.23], [6.89, 8.78, 9.51], [9.76, 0.4, 10.49], [0.06, 9.01, 1.15], [9.85, 5.68, 5.85], [9.81, 3.72, 0.27], [3.56, 5.46, 10.27], [3.6, 0.27, 4.23], [6.62, 5.59, 9.85], [9.48, 4.98, 2.75], [1.33, 6.11, 1.44], [9.63, 1.67, 2.01], [7.47, 2.93, 1.53], [8.46, 3.66, 6.97], [2.78, 9.08, 2.48], [9.48, 1.36, 6.29], [6.83, 7.37, 1.1], [4.18, 2.45, 10.51], [1.25, 4.41, 4.89], [4.97, 1.55, 2.61], [10.24, 10.34, 3.18], [7.26, 2.28, 9.72], [8.56, 6.16, 8.07]], "Ti": [[2.23, 1.14, 5.48], [7.04, 3.81, 5.8], [0.2, 3.78, 9.35], [0.81, 2.08, 2.47], [4.79, 6.6, 6.31], [0.35, 7.03, 0.26], [9.3, 10.26, 1.54], [9.45, 9.89, 6.82], [6.93, 9.48, 4.23], [8.86, 2.21, 0.12], [3.89, 7.85, 3.58], [8.01, 3.97, 2.97], [2.47, 9.05, 6.61], [3.71, 0.1, 2.33]]}}, "density": {"method": "The volume that VASP's r²SCAN+rVV10 gave after the learned potential's quench.", "known_error": "It was 4% from the measured density (root mean square) in 45 oxide glasses and dense films.", "g_per_cm3": 7.35}, "thermal_conductivity": {"method": "Calculated by the harmonic theory of Allen and Feldman, in r²SCAN+rVV10 without spin, by our plane-wave PAW DFT code. That relaxed the cell's atoms again at its volume, to 0.003 eV/Å, and found its force constants by perturbation theory, at 500 eV and Γ. They were interpolated to 4×4×4 wavevectors, with the long-ranged forces of the Born charges. A mode's diffusivity sums its couplings to the others by the heat flux, and we gave that sum's delta function a Gaussian's standard deviation of 1.2 meV, which is four spacings of the lower half of the modes. The modes have Bose–Einstein statistics, and the structure is frozen at every temperature. Anharmonicity, the long free paths of sound waves, any electrons' heat and a film's interfaces are left out.", "known_error": "It usually reads low, and it failed its check on films. For about 55 bulk oxide glasses at room temperature, it gave a median 0.8 of the measured value, and 0.65 to 1.1 for eight in ten. About a quarter of those were measured as diffusivities, which we multiplied by our own heat capacities. For 19 oxide and nitride films the median was 0.8 too, but that range was 0.5 to 1.6, and it predicted the changes between one laboratory's films no better than assuming none. In–Zn and In–Ga–Zn oxides read 0.45 to 0.75, and no oxide of Hf or Zr could be checked. Other temperatures are nearly unchecked, and the cold values can be much lower still, as Si₃N₄'s was at 100 K.", "at_300_k_w_per_m_k": 0.872, "along_x_y_and_z_at_300_k_w_per_m_k": [0.88, 0.925, 0.812], "by_temperature_w_per_m_k": {"100 K": 0.397, "150 K": 0.566, "200 K": 0.7, "250 K": 0.799, "300 K": 0.872, "400 K": 0.966, "500 K": 1.02, "600 K": 1.05}}, "dielectric_response": {"method": "Perturbation theory in r²SCAN+rVV10 by our DFT code, on a shifted 2×2×2 mesh, with the ions' part from the harmonic modes at Γ. One soft mode can dominate that part in a cell.", "known_error": "These weren't themselves checked against measurements. In 356 oxide cells both constants were a median 2% above those of a method in VASP, whose static constant erred by about 25% against measured oxides. That one was 1.6 to 1.8 times too high for five of nine films with much La or Zr, and only 0.4 to 0.6 of the four highest measured constants, those of Nb₂O₅, SrTa₂O₆, LaLuO₃ and a bismuth borate.", "electronic_dielectric_constant": 4.85, "static_dielectric_constant": 24.1, "mean_born_charges_e": {"Hf": 5.21, "O": -2.53, "Ti": 4.82}}, "run_times": ["r²SCAN+rVV10 relaxation, perturbation theory with a field and Allen–Feldman sums in our DFT code (102 atoms): 846 s on 16 vCPUs (AMD EPYC)."]}